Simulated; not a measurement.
{"formula": "CdTeO3", "space_group": "Pnma", "property": "relaxed structure and ground state", "method": {"name": "r²SCAN+D4", "program": "dft", "in_general": "The crystal is relaxed with density functional theory in a plane-wave PAW code, using r²SCAN+D4, with spin. That is r²SCAN, a meta-GGA functional, with the D4 correction for dispersion forces. DFT starts from a learned potential's guess (PET-MAD or PET-OMat) where that lies near the starting structure, and from the starting structure too where the guess goes far. A few collinear magnetic orders are tried wherever a moment survives, and the relaxation keeps the starting symmetry unless such an order lowers it. All this is at 0 K, for perfectly ordered crystals, without zero-point energy, spin–orbit coupling or a Hubbard U. D4 adds an attraction between pairs of atoms, whose strength goes by their elements, their numbers of neighbours and their estimated charges, and a term for triples. For many elements the pairs' strength can change abruptly with the number of neighbours, which put steps of up to 40 meV per atom in the energies of their measured crystals as we scaled the cells. Such steps turned up with Be, Na, Mg, K, Ca, Cr, Mn, Fe, Co, Ni, Rb, Sr, Tc, Ru, Pd, In, Sn, Cs, Ba, Eu, Re, Os, Tl and Pb, though seldom with some of them. Smaller ones, of up to about 7 meV per atom, also turned up with some of the other elements, most often Mo and W."}, "structure": {"cell": {"a": 7.425, "b": 14.506, "c": 11.027}, "sites": [["Cd", "8d", 0.037, 0.0004, 0.232], ["Cd", "8d", 0.2156, 0.1326, 0.9795], ["Te", "4c", 0.1966, 0.25, 0.2334], ["Te", "4c", 0.4209, 0.25, 0.7304], ["Te", "8d", 0.1918, 0.0861, 0.5002], ["O", "4c", 0.1561, 0.25, 0.8527], ["O", "4c", 0.3524, 0.25, 0.0989], ["O", "8d", 0.0172, 0.65, 0.3331], ["O", "8d", 0.0578, 0.1521, 0.1724], ["O", "8d", 0.0842, 0.5986, 0.0771], ["O", "8d", 0.1354, 0.5202, 0.592], ["O", "8d", 0.2325, 0.5086, 0.8689]], "relaxed_in": "r²SCAN+D4", "starting_structure": "a measured one from the Crystallography Open Database", "before_relaxation": {"space_group": "Pnma", "cell": {"a": 7.458, "b": 14.522, "c": 11.046}, "sites": [["Cd", "8d", 0.0352, 0.0007, 0.2329], ["Cd", "8d", 0.2169, 0.133, 0.98], ["Te", "4c", 0.1909, 0.25, 0.2336], ["Te", "4c", 0.4254, 0.25, 0.7301], ["Te", "8d", 0.194, 0.085, 0.5002], ["O", "4c", 0.16, 0.25, 0.8448], ["O", "4c", 0.3478, 0.25, 0.0982], ["O", "8d", 0.0145, 0.6492, 0.3335], ["O", "8d", 0.0596, 0.1525, 0.1743], ["O", "8d", 0.0875, 0.5951, 0.074], ["O", "8d", 0.1376, 0.5192, 0.5932], ["O", "8d", 0.2314, 0.508, 0.8686]]}}, "values": {"volume_Å3_per_atom": 14.85, "density_g_per_cm3": 6.44, "formation_energy_eV_per_atom": -1.282, "band_gap_eV": 3.08, "least_direct_gap_eV": 3.17, "magnetic_order": "none"}, "measured": ["Measured at 293 K: a = 7.458 Å, b = 14.522 Å and c = 11.046 Å (Poupon et al., Dalton Transactions, 2017; COD 7041643). The relaxed volume is 0.7% smaller. In the measured cell, the relaxed fractional coordinates put every atom within 0.10 Å of its measured place."], "notes_on_the_results": {"notes": ["Relaxed CdTeO₃: space group Pnma, 80 atoms in the primitive cell, 14.85 Å³ per atom, 6.44 g/cm³", "Neighbours: Cd1 has 7 O (6 at 2.26 to 2.45 and 1 at 2.90 Å). Cd2 has 7 O at 2.25 to 2.57 Å. Te1 and Te3 have 3 O at 1.88 to 1.92 Å [TeO₃ trigonal pyramid]. Te2 has 4 O (2 at 1.90, 1 at 1.97 and 1 at 2.38 Å) [TeO₃ trigonal pyramid]. O1 has 2 Te at 1.97 and 2.38 Å and 2 Cd at 2.25 Å. O2, O3, O4 and O5 have 1 Te at 1.88 to 1.90 Å and 2 Cd at 2.26 to 2.57 Å. O6 has 1 Te at 1.89 Å and 3 Cd (1 at 2.33, 1 at 2.34 and 1 at 2.90 Å). O7 has 1 Te at 1.92 Å and 3 Cd (1 at 2.28, 1 at 2.29 and 1 at 2.39 Å). The shortest Cd–Cd distance is 3.40 Å.", "Formation energy: −1.282 eV per atom, from hcp Cd (space group P6_3/mmc), trigonal Te (space group P3_121) and O₂ molecules.", "Magnetism: no moments survive from a start with parallel spins.", "Band gap (r²SCAN+D4): 3.08 eV, indirect, from Γ to a point near k = (0.33, 0, 0). At their nearest, the two edges' k-points lie 0.28 Å⁻¹ apart. The least direct gap is 3.17 eV, at a point near k = (0.17, 0, 0). Here k is in the reciprocal axes of the conventional cell."]}, "run_times": {"this_calculation": ["The learned potential PET-MAD, first guess at the structure, which DFT may not use (80 atoms): 26 s on 4 vCPUs (AMD EPYC).", "r²SCAN+D4 single point, 2 runs (80 atoms): 31 s (36 k-points) and 39 s (12 k-points, spin-polarised) on 16 vCPUs (AMD EPYC).", "r²SCAN+D4 relaxation (80 atoms, 12 k-points, 7 steps): 47 s on 16 vCPUs (AMD EPYC).", "r²SCAN+D4 single point with band energies, 4 runs (80 atoms, 12 k-points): from 27 s (bands at 15 k-points) to 79 s (bands at 29 k-points) on 16 vCPUs, summing to 3.2 min.", "Together these used 84 vCPU-minutes."]}}